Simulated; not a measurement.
{"formula": "Rh2AuGe4", "space_group": "R-3m", "property": "relaxed structure and formation energy", "method": {"name": "r²SCAN", "program": "dft", "known_error": "On alloys and other crystals with few anions or none in our tests, it missed measured formation enthalpies by 0.05 eV per atom and volumes by 1.5% on average. Its competing phases and elements may have used any of our builds. Put on one zero, their energies agreed within 0.13 meV per atom in nine of ten, but about one magnetic run in fifty ended in another state."}, "notes": ["A learned potential took the relaxation's first steps, and DFT finished it. No distortion of lower symmetry was looked for, except any that an order of spins or orbitals brings, so the crystal may be unstable against one.", "The values with spin–orbit coupling rest on a further run, with no atom moved. All the others leave it out.", "The hull is built from a list of measured and predicted phases of these elements, in the same method. Most of those were relaxed by a learned potential and then loosely by DFT, which in a few left the potential's cell as it was.", "In our tests the cohesive energies of 22 transition metals missed by 0.4 eV per atom on average, and a compound carries its elements' errors in proportion.", "The states at the Fermi level are averaged over about 0.1 eV.", "A label such as Ge1 counts that element's sites, in the structure's order.", "The formation energy is relative to fcc Rh, fcc Au and diamond Ge.", "Our list of phases has no other structure of this formula, so none was compared."], "structure": {"cell": {"a": 3.927, "c": 27.149}, "sites": [["Rh", "6c", 0, 0, 0.1003], ["Au", "3a", 0, 0, 0], ["Ge", "6c", 0, 0, 0.195], ["Ge", "6c", 0, 0, 0.3893]], "relaxed_in": "r²SCAN", "before_relaxation": {"source": "a calculated one from the Open Quantum Materials Database", "space_group": "R-3m", "cell": {"a": 3.972, "c": 27.409}, "sites": [["Rh", "6c", 0, 0, 0.1006], ["Au", "3a", 0, 0, 0], ["Ge", "6c", 0, 0, 0.1955], ["Ge", "6c", 0, 0, 0.3893]]}}, "values": {"formation_energy_eV_per_atom": -0.232, "energy_above_hull_meV_per_atom": 93, "cohesive_energy_eV_per_atom": 4.49, "band_gap_eV": 0.0, "states_at_fermi_level_per_eV_per_atom": 0.41, "unenhanced_sommerfeld_coefficient_mJ_per_K2_per_mol_of_atoms": 0.96, "density_g_per_cm3": 9.52, "volume_Å3_per_atom": 17.27, "magnetic_order": "none", "formation_energy_with_spin_orbit_eV_per_atom": -0.235, "band_gap_with_spin_orbit_eV": 0.0, "states_at_fermi_level_with_spin_orbit_per_eV_per_atom": 0.41, "dimensions_of_bonding": 3, "is_polar": false, "nearest_neighbours_Å": {"Rh–Ge": 2.49, "Rh–Au": 2.72}, "neighbours": {"Rh": "7 Ge (3 at 2.49 and 4 at 2.57 Å) and 1 Au at 2.72 Å", "Au": "2 Rh at 2.72 Å and 6 Ge at 2.73 Å", "Ge1": "4 Rh (3 at 2.49 and 1 at 2.57 Å) and 3 Ge at 2.74 Å", "Ge2": "3 Rh at 2.57 Å and 3 Au at 2.73 Å"}, "shortest_distances_of_other_pairs_Å": {"Rh–Rh": 3.93, "Au–Au": 3.93}, "lowest_mixture_of_other_formulas": [{"formula": "Rh3AuGe4", "space_group": "Pm", "share_of_atoms": 0.762, "formation_energy_eV_per_atom": -0.427, "structure_is_by_analogy": true}, {"formula": "Ge", "share_of_atoms": 0.191}, {"formula": "Au", "share_of_atoms": 0.048}], "energy_above_that_mixture_meV_per_atom": 93}, "notes_on_the_results": {"notes": ["No lower state came from starting with parallel spins."]}, "run_times": {"relaxation_and_ground_state": ["The learned potential PET-MAD, first guess at the structure, which DFT may not use (7 atoms): 12 s on 4 vCPUs (AMD EPYC).", "r²SCAN single point, 5 runs (7 atoms): from 6 s (338 k-points, light settings) to 18 s (784 k-points) on 4 vCPUs (AMD EPYC), summing to 61 s.", "r²SCAN relaxation (7 atoms, 392 k-points, 4 steps): 16 s on 4 vCPUs (AMD EPYC).", "r²SCAN single point with band energies (7 atoms, 432 k-points, bands at 208 k-points): 17 s on 4 vCPUs (AMD EPYC).", "r²SCAN single point with density of states (7 atoms, 200 k-points, 1,600-point k-mesh for the density of states): 17 s on 4 vCPUs (AMD EPYC).", "r²SCAN+SOC single point with density of states (7 atoms, 200 k-points, 1,600-point k-mesh for the density of states): 20 s on 16 vCPUs (AMD EPYC).", "Together these used 14 vCPU-minutes."]}}